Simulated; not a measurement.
{"property": "capture of carriers at a defect's level", "host": "wurtzite AlN", "formula": "AlN", "space_group": "P6_3mc", "defect": "Be on a site of Al next to Hf on a site of Al", "symbol": "Be_Al–Hf_Al", "level": "(+1/0)", "method": "Every value is calculated by DFT, and not measured, in our plane-wave PAW DFT code. Each is under its method's name: the screened hybrid HSE06; DD-r²SCAN, which is r²SCAN with a share of 1/ε∞ = 0.236 of unscreened exact exchange; the middle-range hybrid HISS; or plain r²SCAN, whose gap is too narrow. The cell has 160 sites, on r²SCAN's lattice, with one mean-value k-point and smooth cutoffs centred on 480 eV (HSE06 and HISS) and 510 eV (DD-r²SCAN and r²SCAN). Each charge's start came from a search of many sites, shapes and spins in r²SCAN and HSE06, on an earlier build. HSE06 relaxed those starts. To find two states that a downhill path joins, one charge's structure is then given the other charge and relaxed. Each method relaxed both states at those spins, and followed each along the line through the minima, with closed shells kept unpolarised. Lower electronic states were searched for at both minima's structures, and not at the other points. The points take a looser SCF tolerance than the default, which moved a test's energy by under 0.2 meV. Where the carrier leaves its orbital on the defect, the difference of the two curves is extended as a straight line. Levels have Kumagai and Oba's correction (Phys. Rev. B 89, 195205), and count from that method's own band edges. The ions beyond the cell are added, as a second vibration that a point charge displaces, to the relaxation energies, Huang–Rhys factors, light, barriers and cross-sections. Cross-sections follow Alkauskas, Yan and Van de Walle (Phys. Rev. B 90, 075202), on each method's anharmonic curves. All take HSE06's electron–phonon coupling with the bands within 26 meV of the edge, uncorrected for the cell's charge, and a point charge's Sommerfeld factor at HSE06's harmonic mean mass. That analysis is by our own code. There is no spin–orbit coupling, dispersion term, vibrational entropy or narrowing of the gap by vibrations.", "lab_check": {"result": "This kind missed most of the marks that were set before it was compared with measurements. Only its levels passed. The figures are HSE06's, mostly for Si, Ge and GaN, and no gate oxide or silicon nitride was checked.", "levels": "Passed in HSE06 and DD-r²SCAN, and missed in the other two. 55 of 57 were found, and missed by 0.13 eV on average (10% of the gap), and by up to 0.67. DD-r²SCAN's missed by 0.13, HISS's by 0.18 and r²SCAN's by 0.28. Differences within a host missed by 0.14 eV, which is 90% of their mean size, though those over 0.2 eV had the right sign in 93% of pairs. The only three in oxides (Ga₂O₃ and ZnO) were all about 0.4 eV too shallow (34 to 71% of their depth). HSE06's gaps of GaN and AlN are 8% too narrow, and the other hybrids' 5 to 16% too wide. Oxides' gaps may be further off.", "relaxation_energies": "Missed. 20 were too large by 0.17 eV on average (53% of the measured mean), as an offset and not a factor, and the other hybrids' were larger still. In GaN about 0.07 eV of that comes from how the measured ones are defined. Changes within a host were good to 28%, and those over 0.1 eV had the right sign in 96% of pairs. Ten phonon energies were 37% too low, largely as they leave out the ions beyond the cell.", "light": "Missed. All 16 energies were too low, by 0.45 eV on average (17%; DD-r²SCAN's missed by 12% and HISS's by 11%) and by up to 1.3 in ZnO, though changes over 0.2 eV within a host all had the right sign. Ten widths in GaN were within 11% on average, but their order was unreliable.", "cross_sections": "Missed badly. 30 of 44 got a value. The 16 that release under three times their relaxation energy were off by a median factor of 10, and by up to 10⁵. The other 14 were off by a median factor of about 6,000, and by up to 10¹⁰ or more, nearly all too low, as were all 7 at attractive centres.", "barriers": "Missed. The cross-sections' own had a value for only 11, which missed by 0.02 eV on average, or as much as their size. Of the 16 classical barriers on the curves, 8 were under 0.1 eV, and the rest were 0.12 to 2.3 eV. So a high barrier or a small cross-section here doesn't show that the real capture is slow."}, "known_error": "A random sample, of 69 levels of 25 defects, was repeated in HSE06 in a cell about twice as large, at one k-point. In gaps over 2 eV the levels moved by 0.3% of the gap on average, the relaxation energies by 1.5% of their mean and the barriers by 5% of theirs. In narrower gaps those were 1.3%, 7% and 27%, the last mostly in a few cases. Cross-sections typically moved under twofold, but at worst by over 10⁵ (in Ge). By the later, fuller set of those repeats, about one in nine distances between the minima, and one in seven Huang–Rhys factors, moved by 10% or more. Searching 26 crossings in all coordinates changed their barriers by about 20% of their mean, and lowered 5 by over 0.1 eV. In a small cell, VASP's HSE06 repeated 172 sums of the two relaxation energies to 0.3% of their mean in the wider gaps, and to 0.5% in the narrower. In one more it ended in another electronic state, and was 55% higher. A barrier that rests on an extended curve is rough. Searching 61 defects again, with three times the random moves, found a lower state at 7 of their 183 stable charges (4%).", "definitions": "Q is the mass-weighted distance along the straight line from the higher charge's minimum (x = 0) to the lower's (x = 1). A charge's relaxation energy is its energy at the other's structure above its own minimum. Its phonon energy is from the cell's curvature along Q about that minimum, and its Huang–Rhys factor counts the phonons in its relaxation. A barrier on the curves is the least classical energy at which the two states meet, with the carrier at its band's edge. Tunnelling or a crossing off the line can make a real activation energy far lower, and a repulsive centre's field adds to it. Marcus's is (released − λ)²/4λ, for the mean relaxation energy λ, where the two are within twofold. A capture is inverted if it releases more than the final charge's relaxation energy. Light's energies are vertical ones, between the level and that band's edge. They're given where they lie in the gap and both charges keep the carrier on the defect, and don't show that it glows. A width is at half height, for a Gaussian. It takes one vibration along the line for all those in the cell, and so is narrower than they would give wherever soft and stiff ones both take part. A cross-section is for direct capture by many phonons alone, into one final structure, and is the coefficient over √(3kT/m), with the density-of-states mass. It leaves out capture through excited or hydrogen-like states, other vibrations, Auger capture and light, so a real one can be far larger. The carrier is taken to be in its band, though many oxides trap holes by themselves. A host's atom between the sites, with an empty site beside it, has sometimes just swung aside by about 1 Å, with its bonds whole. A small v is a vacancy.", "notes_with_values_in_HSE06_unless_they_name_another_method": ["Some of these results are doubtful; see the notes after them."], "band_gap_eV": {"HSE06": 5.59, "DD-r²SCAN": 6.65, "HISS": 6.62, "r²SCAN": 4.91}, "level_above_valence_band_eV": {"HSE06": 0.12, "DD-r²SCAN": 0.63, "HISS": 0.55, "r²SCAN": -0.23}, "distance_between_the_minima_u½Å": {"HSE06": 1.72, "DD-r²SCAN": 1.9, "HISS": 1.99, "r²SCAN": 0.53}, "longest_move_of_an_atom_Å": {"HSE06": 0.37, "DD-r²SCAN": 0.4, "HISS": 0.42, "r²SCAN": 0.1}, "part_of_each_relaxation_energy_from_ions_beyond_the_cell_eV": 0.2, "states": [{"charge": 1, "net_spin_μB": 1, "structure_in_HSE06": "One Be lies 0.38 Å from a 4-fold site of Al, with 3 N at 1.71 to 1.76 Å. One Hf lies on a 4-fold site of Al, with 5 N at 2.01 to 2.81 Å. Those two atoms are 3.26 Å apart.", "relaxation_is_a_rough_one_from_an_extended_curve_in": "HSE06, DD-r²SCAN, HISS and r²SCAN", "relaxation_energy_eV": {"HSE06": 0.61, "DD-r²SCAN": 0.86, "HISS": 1.05, "r²SCAN": 0.27}, "phonon_energy_meV": {"HSE06": 42, "DD-r²SCAN": 45, "HISS": 47, "r²SCAN": 42}, "Huang_Rhys_factor": {"HSE06": 11.0, "DD-r²SCAN": 16.0, "HISS": 20.0, "r²SCAN": 3.5}}, {"charge": 0, "net_spin_μB": 0, "structure_in_HSE06": "One Be lies on a 4-fold site of Al, with 4 N at 1.78 to 1.91 Å. One Hf lies on a 4-fold site of Al, with 5 N at 1.99 to 2.77 Å. Those two atoms are 2.97 Å apart.", "relaxation_energy_eV": {"HSE06": 0.98, "DD-r²SCAN": 1.1, "HISS": 1.17, "r²SCAN": 0.33}, "phonon_energy_meV": {"HSE06": 60, "DD-r²SCAN": 59, "HISS": 58, "r²SCAN": 64}, "Huang_Rhys_factor": {"HSE06": 15.0, "DD-r²SCAN": 17.0, "HISS": 18.0, "r²SCAN": 3.9}}], "electron_capture": {"reaction": "Be_Al–Hf_Al(+1) + e⁻ → Be_Al–Hf_Al(0)", "centre": "attractive", "energy_released_eV": {"HSE06": 5.47, "DD-r²SCAN": 6.01, "HISS": 6.07, "r²SCAN": 5.13}, "barrier_rests_on_an_extended_curve_in": "r²SCAN", "barrier_on_the_curves_eV": {"HSE06": "over 2.5", "DD-r²SCAN": "over 2.5", "HISS": "over 2.5", "r²SCAN": "over 2.5"}, "Marcus's_barrier_eV": {"HSE06": "over 2.5", "DD-r²SCAN": "over 2.5", "HISS": "over 2.5", "r²SCAN": "over 2.5"}, "emitted_light_eV": {"HSE06": 4.49, "DD-r²SCAN": 4.91, "HISS": 4.9, "r²SCAN": 4.8}, "its_width_at_0_K_eV": {"HSE06": 0.55, "DD-r²SCAN": 0.55, "HISS": 0.56, "r²SCAN": 0.44}, "doubts_on_the_cross_section": "In HSE06 the capture releases over three times its relaxation energy, where one vibration gives far too little, and other routes usually take over. An attractive centre often captures much faster through its hydrogen-like states.", "direct_multiphonon_cross_section_at_300_K_cm²": {"HSE06": "under 1e-24", "DD-r²SCAN": "under 1e-24", "HISS": "under 1e-24"}, "in_HSE06": {"coupling_eV_per_u½Å": 0.029, "coupling_taken_at": "Be_Al–Hf_Al(+1)", "Sommerfeld_factor_at_300_K": 11.0}}, "hole_capture": {"reaction": "Be_Al–Hf_Al(0) + h⁺ → Be_Al–Hf_Al(+1)", "centre": "neutral", "energy_released_eV": {"HSE06": 0.12, "DD-r²SCAN": 0.63, "HISS": 0.55, "r²SCAN": -0.23}, "barrier_rests_on_an_extended_curve_in": "DD-r²SCAN and HISS", "barrier_on_the_curves_eV": {"DD-r²SCAN": 0.02, "HISS": 0.08}, "Marcus's_barrier_eV": {"HSE06": 0.14, "DD-r²SCAN": 0.03, "HISS": 0.07, "r²SCAN": 0.23}, "absorbed_light_that_frees_the_carrier_eV": {"HSE06": 1.11, "DD-r²SCAN": 1.74, "HISS": 1.71, "r²SCAN": 0.11}, "doubts_on_the_cross_section": "A value over 2.7e-14 cm² passes what s-wave scattering allows at 300 K, so it only shows that the capture is very fast.", "direct_multiphonon_cross_section_at_300_K_cm²": {"HSE06": 1.1e-15, "DD-r²SCAN": 1.1e-13, "HISS": 1.3e-14}, "its_range_among_the_hybrids_in_decades": 2.0, "in_HSE06": {"coupling_eV_per_u½Å": 0.13, "coupling_taken_at": "Be_Al–Hf_Al(+1)", "Sommerfeld_factor_at_300_K": 1.0, "coefficient_at_300_K_cm³_per_s": 1.1e-08, "cross_section_cm²": {"150 K": 2.5e-16, "450 K": 2.8e-15}, "its_activation_energy_near_300_K_eV": 0.06}}, "agreement_between_methods": {"the_level_lies": {"in the gap's lower half": "HSE06, DD-r²SCAN and HISS", "outside the gap": "r²SCAN"}, "the_lower_barrier_on_the_curves_is": {"the hole's": "HSE06, DD-r²SCAN, HISS and r²SCAN"}, "the_electron's_capture_is": {"inverted": "HSE06, DD-r²SCAN, HISS and r²SCAN"}, "the_hole's_capture_is": {"not inverted": "HSE06, DD-r²SCAN, HISS and r²SCAN"}, "range_of_λ_among_the_hybrids_as_percent_of_its_mean": 33}, "atoms_in_HSE06": {"orbital_that_takes_the_carrier": "By Löwdin's projections at x = 0.5 and one k-point, which can make like atoms differ, it has 44% on N6 (mostly p), 8% on N2 (mostly p) and 8% on N1 (mostly p), and 6% on the half of the atoms that is furthest from the defect.", "bonds_and_near_distances_that_change_most_Å_from_+1_to_0": ["N6–Be1 2.418 → 1.840", "N3–Be1 1.760 → 1.911", "N2–Be1 1.713 → 1.786", "N1–Be1 1.710 → 1.784", "N6–Hf1 2.043 → 1.992", "N3–Hf1 2.808 → 2.768"], "columns": "atom | place at x = 0, in Å from the defect's middle | move to x = 1, in Å | moments at x = 0 and 1, in μB | Bader charges likewise", "nearest_atoms": ["Be1 | 0.79 0.46 -1.36 | 0.06 0.03 0.36 | 0.01 0.00 | 1.72 1.72", "Hf1 | -0.79 -0.46 1.36 | 0.02 0.01 -0.03 | 0.03 0.00 | 2.40 2.39", "N1 | 2.24 -0.42 -1.55 | 0.02 -0.01 0.00 | 0.04 0.00 | -2.46 -2.47", "N2 | 0.76 2.16 -1.55 | 0.00 0.03 0.00 | 0.04 0.00 | -2.45 -2.47", "N3 | -0.74 -0.42 -1.45 | -0.03 -0.02 0.01 | 0.03 0.00 | -2.45 -2.45", "N4 | -2.48 0.52 0.86 | -0.01 0.01 0.01 | 0.01 0.00 | -2.26 -2.28", "N5 | -0.80 -2.41 0.86 | 0.01 -0.01 0.01 | 0.01 0.00 | -2.26 -2.29", "N6 | 0.96 0.56 1.05 | -0.06 -0.03 -0.21 | 0.58 0.00 | -1.69 -2.24", "N7 | -0.80 -0.46 3.42 | 0.00 0.00 0.00 | 0.01 0.00 | -2.28 -2.30", "Al1 | 0.81 2.37 1.52 | -0.01 -0.09 -0.03 | 0.02 0.00 | 2.48 2.48"]}, "curves_in_HSE06": {"columns": "x | Q in u½Å | the cell's energy in eV above its own minimum, of Be_Al–Hf_Al(+1) | of Be_Al–Hf_Al(0). Brackets mark a point that the curve leaves out, as one charge's electrons are changing their state there or before it, and a dash one that wasn't obtained.", "points": ["-1.83 | -3.15 | 2.603 | 5.363", "-1.36 | -2.34 | 1.402 | 3.749", "-0.91 | -1.57 | 0.613 | 2.515", "-0.50 | -0.87 | 0.178 | 1.616", "0.00 | 0.00 | 0.000 | 0.785", "0.25 | 0.43 | 0.037 | 0.476", "0.50 | 0.86 | 0.130 | 0.233", "0.75 | 1.29 | 0.243 | 0.066", "1.00 | 1.72 | (0.340) | 0.000", "1.38 | 2.37 | (0.608) | 0.235", "1.58 | 2.71 | – | 0.659", "1.78 | 3.05 | – | 1.476", "1.95 | 3.35 | – | 2.689"]}, "host_crystal": {"primitive_cell_Å": ["3.1071 0.0000 0.0000", "-1.5536 2.6908 0.0000", "0.0000 0.0000 4.9789"], "supercell_matrix": [[-4, 0, 0], [1, -2, 2], [2, 5, 0]], "nearest_image_Å": 12.4, "means_over_directions_in_r²SCAN": {"optical_permittivity": 4.24, "static_permittivity": 8.23, "mean_longitudinal_optical_phonon_meV": 113}, "masses_of_one_band_and_valley_in_HSE06": {"electron": {"density_of_states": 0.3, "harmonic_mean": 0.3}, "hole": {"density_of_states": 1.6, "harmonic_mean": 0.64}}}, "notes_on_the_results": {"notes_with_values_in_HSE06_unless_they_name_another_method": ["This Be_Al–Hf_Al(+1) lies 0.34 eV above the lowest that was found at that charge, and so is metastable. The level between the two charges' lowest states is at 0.46 eV from the valence band's edge.", "In r²SCAN an atom ended over 0.25 Å from its start, so the values are for another structure than HSE06's.", "In r²SCAN the level lies outside the gap, so one of the two charges would give up its carrier to a band."]}, "run_times": ["HSE06 relaxation and search for lower electronic states in our DFT code, 4 runs (160 atoms): 16 to 28 s each on one H100.", "HSE06 in our DFT code: both charges' relaxations, the points of both curves, and the searches for lower electronic states (160 atoms): 114 s on one H100.", "HSE06 relaxation of the perfect supercell, and band edges in the primitive cell, in our DFT code (160 atoms): 16 s on one H200.", "HSE06 electron–phonon couplings with the band edges in our DFT code (160 atoms): 106 s on one H100.", "DD-r²SCAN in our DFT code: both charges' relaxations, the points of both curves, and the searches for lower electronic states (160 atoms): 155 s on one H100.", "DD-r²SCAN relaxation of the perfect supercell, and band edges in the primitive cell, in our DFT code (160 atoms): 17 s on one H200.", "HISS in our DFT code: both charges' relaxations, the points of both curves, and the searches for lower electronic states (160 atoms): 200 s on one H100.", "HISS relaxation of the perfect supercell, and band edges in the primitive cell, in our DFT code (160 atoms): 34 s on one H200.", "r²SCAN in our DFT code: both charges' relaxations, the points of both curves, and the searches for lower electronic states (160 atoms): 420 s on 32 vCPUs (Intel Xeon 6975P-C).", "r²SCAN relaxation of the perfect supercell, and band edges in the primitive cell, in our DFT code (160 atoms): 12 s on one H200."]}